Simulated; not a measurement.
{"formula": "Na2Ba6Mn2Ru2O17", "space_group": "P6_3/mmc", "property": "orbital make-up of the electronic states", "method": {"name": "r²SCAN+U (U = 1.7 eV on Mn), with Löwdin's projections of the states", "program": "our DFT code", "known_error": "In our tests on eleven compounds of Cr to Ni, VASP's U, which acts on other orbitals than our DFT code's, gave the d states 1 to 9 points more of the valence edge, in one made the lowest empty state another band's, and moved the d states' centre up by up to 0.4 eV and the anion's p down by up to 0.6 in the five where those were compared, while another choice of orbitals often changes a share by 10 to 60% of itself."}, "notes": ["Our DFT code projects the states on free atoms' orbitals, made orthogonal by Löwdin's method, and our own script averages over energy, so counts and shares are approximate.", "A shell's centre is the mean energy of the middle 80% of its filled states, over all its element's atoms, and its marks are the means around their 10% and 90% points. Its count includes its share of the bonds, so a formally empty shell has one too.", "What a shell has below the lowest energy that is counted, as in the 2s bands of N, O and F, is left out, so its count can be short.", "Energies are from the valence-band top, and states are counted down to −12 eV, or −17 for Ba 5p. A shell may have gaps between its marks, so its centre is a mean and needn't be a level. Weight in a distant band can pull a mark far out, and the centre too.", "The U lowers the filled states of the shell that it acts on and raises the empty ones, so these figures depend on its size.", "The shares of the highest filled and the lowest empty state are means over any states that are degenerate with them. Those within 0.3 eV can differ, since a flatter band nearby can outweigh that state.", "The rest of the states lies in shells that aren't named, such as most elements' outer s, or in no orbital, as between the atoms. Most metals' empty p shells aren't projected on, so their neighbours' counts and shares take in part of that weight.", "The empty d shell of Ba is projected on for the shares, and not for the counts.", "The d shell of Ba is wide enough to take in part of the neighbours' states, so its weight in the filled states can be too high.", "These states are calculated without spin–orbit coupling, which would split Ba 5p.", "The remaining notes are on the crystal's structure and ground state.", "r²SCAN+U can choose the wrong magnetic order, or give one to a crystal that really has none."], "caution": "The crystal's structure or ground state is in some doubt; see the notes after the results.", "values": {"filled_shells": {"Ba 5p": {"electrons_per_atom": 5.9, "centre_eV": -11.54, "lower_mark_eV": -11.9, "upper_mark_eV": -10.6}, "Mn 3d": {"electrons_per_atom": 4.8, "centre_eV": -4.77, "lower_mark_eV": -6.0, "upper_mark_eV": -1.3}, "Ru 4d": {"electrons_per_atom": 5.6, "centre_eV": -4.13, "lower_mark_eV": -5.7, "upper_mark_eV": -0.1}, "O 2p": {"electrons_per_atom": 5.0, "centre_eV": -2.96, "lower_mark_eV": -5.2, "upper_mark_eV": -1.0}}, "shares_within_0.3_eV_of_the_valence_band_top_percent": {"O 2p": 53, "Ru 4d": 39, "Ba 5d": 4, "the rest": 3}, "shares_within_0.3_eV_of_the_conduction_band_bottom_percent": {"Ru 4d": 57, "O 2p": 32, "Ba 5d": 5, "Mn 3d": 3, "the rest": 3}, "shares_of_the_highest_filled_state_percent": {"O 2p": 55, "Ru 4d": 38, "Ba 5d": 3, "Mn 3d": 1, "the rest": 3}, "shares_of_the_lowest_empty_state_percent": {"Ru 4d": 61, "O 2p": 28, "Ba 5d": 6, "Mn 3d": 1, "the rest": 4}}, "structure": {"cell": {"a": 5.829, "c": 29.61}, "sites": [["Na", "4e", 0, 0, 0.1245], ["Ba", "2a", 0, 0, 0], ["Ba", "2b", 0, 0, 0.25], ["Ba", "4f", "1/3", "2/3", 0.0924], ["Ba", "4f", "1/3", "2/3", 0.6784], ["Mn", "4f", "1/3", "2/3", 0.5524], ["Ru", "4f", "1/3", "2/3", 0.2046], ["O", "4f", "1/3", "2/3", 0.0039], ["O", "6h", 0.4876, 0.9752, 0.25], ["O", "12k", 0.1774, 0.3548, 0.1701], ["O", "12k", 0.1769, 0.3538, 0.5734]], "relaxed_in": "r²SCAN+U (U = 1.7 eV on Mn)", "starting_structure": "a measured one from the Crystallography Open Database"}, "ground_state": {"method": "r²SCAN+U", "program": "our DFT code", "energy_above_hull_meV_per_atom": 0, "magnetic_order": "antiferromagnetic"}, "notes_on_the_results": {"notes": ["The highest energy at which Ba 5p holds most of the states is −11.05 eV, and the next band begins 4.90 eV above that.", "The remaining notes are on the crystal's structure and ground state.", "The electrons with a U may settle in several states, and this is the lowest that a search found in this cell.", "The crystal has moments on Ru, which has no U, and in our tests on such compounds the gap in r²SCAN+U was typically a third of HSE06's.", "The ground state leaves out spin–orbit coupling, which is strong on Ru, and can change or remove the moments, and with them the order and any gap."]}, "run_times": {"this_property": ["Our DFT code, r²SCAN+U single point with density of states, 2 runs (116 atoms, 45 k-points, 180-point k-mesh for the density of states, spin-polarised): 31 to 36 min each on 32 vCPUs (AMD EPYC).", "Of these, the runs added for the analysis of the shells (methods run: r²SCAN+U) used 17 vCPU-hours.", "Of these, the runs added for the analysis of the band edges (methods run: r²SCAN+U) used 19 vCPU-hours.", "A calculation may also rest on runs that weren't added for it."]}}